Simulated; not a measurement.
{"property": "core-level binding energies and their shifts (XPS)", "surface": "bare RuAl(110)", "species": "EtSH (ethanethiol), adsorbed whole. Its S is bonded to 2 Ru of the surface.", "structure_from": "r²SCAN+rVV10 in our DFT code relaxed it, after a search with a learned potential. It's the lowest structure found in which the adsorbate stays whole, but the search also met a lower product of a reaction. In that functional it lies at -1.85 eV from the clean slab and the free adsorbate.", "series": ["Core levels after adsorption of H2S and the thiols, RSH, on bare RuAl(110), changing the group R", "Core levels after adsorption of ethyl compounds, EtX, on bare RuAl(110), changing the head group X", "Core levels after adsorption of EtSH on bare silicides and aluminides, changing the compound"], "slab": "The slab was cut from the bulk crystal, with 4 atomic layers. The lowest 2 are held at the bulk's places. Here its cell has 32 Ru, 32 Al, 2 C, S and 6 H in all, on 1.00 nm², which makes 1.00 of the added species per nm².", "definition": "A binding energy is the energy that takes one electron out of that atom's core shell, with the other electrons relaxed and the nuclei held, as in the main line of an X-ray photoelectron spectrum (XPS). It counts from the Fermi level. For a shift from a gas, the clean face's work function is added. A shift is this line less the other, so that a positive one is a higher binding energy. Its initial-state part is the change in the depth of the shell's Kohn–Sham level without a hole, and its final-state part is the rest, which is negative where the hole is better screened. Satellites, multiplets and vibrations are left out.", "method": "Plane-wave PAW DFT in VASP 6.6.1, in r²SCAN, RPBE and PBEsol, all on that one structure, with a cutoff of 450 eV, real-space projectors, Gaussian smearing of 0.15 eV, a Γ-centred 3×3 mesh, and the Coulomb kernel cut off across the vacuum. The PAW files are Ru, Al_GW, C, S_GW and H. Each energy is the difference of two self-consistent total energies, with and without the hole (ΔSCF). The hole is spherical and has no spin, and the rest of the core is frozen. The runs have no spin. The electron goes to the Fermi level. Our own classical correction, for a charge and its mirror image with the calculated dipole, takes out the repulsion of the hole's periodic images. Charges are Bader's, from critic2, and count the hole's own. They're only a rough guide to a shift, since a hole makes its atom's basin swell, and the border between two atoms of one element moves easily. So a species' gain of Bader electrons overstates what the hole draws from the slab, most of all where its atom is bonded to the surface. A bond here is a distance within about 0.4 Å of the sum of two covalent radii.", "scale": "The calculation gives only differences, so each functional is made to match one measured line of each element, which no shift depends on: S 2p3/2 at 170.2 eV in H2S gas (as given by Jolly, 1980); C 1s at 290.84 eV in CH4 gas (as given by Wang and Chong, 2025); Ru 3d5/2 at 280 eV from the Fermi level in ruthenium (as given by the X-Ray Data Booklet); Al 2p3/2 at 72.7 eV from the Fermi level in aluminium (as given by Preobrajenski et al., 2021).", "known_errors": "Our lab check was on faces of metals, clean and with atoms or small molecules. r²SCAN missed 19 measured shifts of the substrate's own top atoms by 0.07 eV on average, or 20% of their mean size (RPBE by 0.06 eV and PBEsol by 0.06 eV), and by 0.1 at most, and had the right sign in 15 of the 15 of 0.2 eV or more. It missed 34 binding energies by 0.20 eV on average, or 0.05% (RPBE by 0.26 eV and PBEsol by 0.27 eV), and by 0.7 at most. In a change of those from one species or surface to another it missed by 0.29 eV, or 23% of the changes' mean size. That met our own marks. It had no case like this one, with such a species on this sort of substrate, so these values' errors may be larger. The scale of Ru and Al is set in a metallic crystal, and carries over to other materials less well. On such scales r²SCAN's binding energies of gases were off from measurements by -0.1 to +0.1 eV for Sn, -1.2 to -0.3 eV for Ti, -1.1 to -0.3 eV for Cr, +0.3 to +0.4 eV for Fe and +0.2 to +0.9 eV for Co (at most 0.3%), and no other element was tested. A distance between such a line and another element's has that error too, and shifts between like compounds should be surer. On the molecules by which we chose the PAW files, r²SCAN's shifts differed on average from those of all-electron PySCF, whose whole core relaxes, by 0.29 eV for S (6%; 6 molecules; 0.05 eV in the final-state part alone), 0.05 eV for C (1%; 10 molecules; 0.03 eV in the final-state part alone), 0.34 eV for Ru (5%; 3 molecules; 0.07 eV in the final-state part alone) and 0.15 eV for Al (6%; 6 molecules; 0.09 eV in the final-state part alone). In tests on Al, Cu or Ru, a line moved by 0.02 eV on average and 0.07 at most with the holes twice as far apart, at the same coverage (6 holes, in PBEsol); by 0.01 eV on average and 0.02 at most with a finer k-mesh (6 holes, in PBEsol); by 0.04 eV on average and 0.14 at most with a cutoff of 600 eV and exact projectors (6 holes, in r²SCAN). At the top of a tall species the holes' distance moved one by 0.11 eV. No thicker slab of a metal was tested. No shift of a surface species from a free molecule was checked against measurements, and such a one also has the error of the face's vacuum level. The lines are for this coverage, and include the field of the species in the other cells. In three PBEsol tests outside metals, a quarter of the coverage moved a line by 0.14 to 0.37 eV, or 14 to 27% of the species' change to the vacuum level. A line also depends on its structure: bonds 0.02 Å shorter moved one molecule's Hf 4f by 0.22 eV.", "substrate": {"about": "Its own lines are of a hole in a supercell of 128 atoms of the bulk crystal, at the slab's calculated lattice. The scales' crystals have lattices of their own, so even a pure metal's line can differ a little from the one that sets its scale.", "binding_energy_eV": {"Ru 3d5/2": {"r²SCAN": 278.67, "RPBE": 278.71, "PBEsol": 278.68}, "Al 2p3/2": {"r²SCAN": 71.62, "RPBE": 71.71, "PBEsol": 71.67}}, "clean_face's_work_function_eV": {"r²SCAN": 4.75, "RPBE": 4.58, "PBEsol": 4.8}, "work_function_with_the_species_in_r²SCAN_eV": 3.79}, "lines": [{"line": "S 2p3/2", "atom": "S1", "which_is": "S in EtSH, bonded to H and C, and to 2 Ru of the surface", "atoms_like_it_with_itself": 1, "bond_lengths_ang": {"H": [1.36], "C": [1.84], "surface Ru": [2.29, 2.29]}, "height_over_the_clean_face's_outermost_heavy_atom_ang": 1.9, "binding_energy_eV": {"r²SCAN": 164.12, "RPBE": 164.09, "PBEsol": 164.1}, "shifts": [{"from": "free EtSH's S bonded to H and C", "eV": {"r²SCAN": -0.31, "RPBE": -0.49, "PBEsol": -0.32}, "initial-state_part_in_r²SCAN_eV": 3.07, "final-state_part_in_r²SCAN_eV": -3.38}], "in_r²SCAN": {"bader_charge_without_and_with_the_hole_e": [-0.06, -0.3], "species'_gain_of_bader_electrons_with_the_hole": 0.82, "correction_for_the_hole's_images_already_included_eV": -0.01}}, {"line": "C 1s", "atom": "C2", "which_is": "C in EtSH, bonded to 2 H, C and S", "atoms_like_it_with_itself": 1, "bond_lengths_ang": {"H": [1.09, 1.09], "C": [1.51], "S": [1.84]}, "height_over_the_clean_face's_outermost_heavy_atom_ang": 3.3, "binding_energy_eV": {"r²SCAN": 285.08, "RPBE": 285.06, "PBEsol": 285.09}, "shifts": [{"from": "free EtSH's C bonded to 2 H, C and S", "eV": {"r²SCAN": -1.71, "RPBE": -1.83, "PBEsol": -1.7}, "initial-state_part_in_r²SCAN_eV": 1.12, "final-state_part_in_r²SCAN_eV": -2.83}], "in_r²SCAN": {"bader_charge_without_and_with_the_hole_e": [-0.1, -1.07], "species'_gain_of_bader_electrons_with_the_hole": 0.69, "correction_for_the_hole's_images_already_included_eV": -0.05}}, {"line": "C 1s", "atom": "C3", "which_is": "C in EtSH, bonded to 3 H and C", "atoms_like_it_with_itself": 1, "bond_lengths_ang": {"H": [1.09, 1.09, 1.09], "C": [1.51]}, "height_over_the_clean_face's_outermost_heavy_atom_ang": 4.0, "doubt": "With a hole in every cell the work function is under 2 eV, so the species probably draws too many electrons. In one such test, putting the holes twice as far apart cut those by 30%, and the line by 0.11 eV.", "binding_energy_eV": {"r²SCAN": 285.37, "RPBE": 285.38, "PBEsol": 285.31}, "shifts": [{"from": "free EtSH's C bonded to 3 H and C", "eV": {"r²SCAN": -0.78, "RPBE": -0.89, "PBEsol": -0.81}, "initial-state_part_in_r²SCAN_eV": 1.08, "final-state_part_in_r²SCAN_eV": -1.86}], "in_r²SCAN": {"bader_charge_without_and_with_the_hole_e": [0.06, -1.09], "species'_gain_of_bader_electrons_with_the_hole": 0.51, "correction_for_the_hole's_images_already_included_eV": -0.18}}, {"line": "Ru 3d5/2", "atom": "Ru4", "which_is": "surface Ru bonded to 6 Al and 4 Ru, and to S of the species", "atoms_like_it_with_itself": 2, "bond_lengths_ang": {"Al": [2.58, 2.58, 2.62, 2.63, 2.63, 2.7], "Ru": [2.93, 2.96, 3.07, 3.08], "species S": [2.29]}, "height_over_the_clean_face's_outermost_heavy_atom_ang": 0.1, "binding_energy_eV": {"r²SCAN": 278.89, "RPBE": 278.91, "PBEsol": 278.88}, "shifts": [{"from": "the substrate's own line", "eV": {"r²SCAN": 0.23, "RPBE": 0.2, "PBEsol": 0.2}, "initial-state_part_in_r²SCAN_eV": 0.3, "final-state_part_in_r²SCAN_eV": -0.07}], "in_r²SCAN": {"bader_charge_without_and_with_the_hole_e": [-1.53, -1.41], "correction_for_the_hole's_images_already_included_eV": 0.0}}], "agreement_of_the_functionals": {"shifts_whose_sign_they_agree_on": 4, "shifts_whose_sign_they_disagree_on": 0, "their_mean_span": "0.11 eV, or 15% of the shifts' mean size"}, "clean_face's_top_atoms'_binding_energies_in_r²SCAN_eV": ["Ru bonded to 6 Al and 4 Ru, 0.0 Å deep: 278.53", "Ru bonded to 8 Al and 6 Ru, 2.1 Å deep: 278.81"], "structure": {"about": "In Å, with z along the outward normal. The atoms with lines are numbered, and the rest of the species and the slab's nearest atoms follow.", "cell_ang": [[11.907, 0.0, 0.0], [-5.954, 8.42, 0.0], [0.0, 0.0, 22.0]], "atoms": ["S1 0.00 0.00 0.00", "C2 -0.07 -1.25 1.35", "C3 -1.39 -1.18 2.10", "Ru4 1.47 -0.01 -1.76", "H -1.41 -1.94 2.88", "H -1.53 -0.20 2.57", "H -2.22 -1.35 1.42", "H 0.80 -1.05 1.99", "H 0.07 -2.20 0.85", "H -0.02 1.06 0.85", "Ru -1.46 -0.01 -1.77", "Al 2.96 -2.11 -1.89", "Al 2.95 2.10 -1.89", "Al 0.00 -2.17 -2.00", "Al 0.00 -0.01 -3.94", "Al 0.00 2.16 -1.99", "Al 2.98 0.00 -4.01", "Ru 4.43 0.00 -1.91", "Ru 1.50 -2.11 -4.01", "Ru 1.50 2.10 -4.01", "Al -2.95 -2.12 -1.90"]}, "run_times": ["the ground state of a slab in VASP, in PBEsol and then RPBE and then r²SCAN (73 atoms): 771 s on 16 vCPUs (Intel Xeon).", "a core hole of a slab in VASP, in PBEsol and then RPBE and then r²SCAN, 4 runs (73 atoms): 1,066 to 1,417 s each on 16 vCPUs (AMD EPYC, Intel Xeon)."]}